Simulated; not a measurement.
{"formula": "Pb0.25Rh0.75O2", "space_group": "P4_2/mnm", "property": "random alloy", "of": {"alloy": "Pb1-xRhxO2", "x": 0.75}, "method": {"name": "r²SCAN on a special quasirandom cell of 60 atoms, at 0 K and without the entropy of mixing", "program": "The DFT code, and icet 4.0 for the arrangement", "known_error": "We have no test on such alloys, and in our tests on eight alloys of two metals, the mixing energy missed the measured or fitted one by 17 meV per atom on average, and by 48 in Cu–Au."}, "notes": ["Those differ slightly, which adds to the error of any difference between the runs, and can by itself fail a check.", "In our tests on metals, r²SCAN made strong magnets' moments 14% too large on average, and gave moments to many that have no magnetic order, which can also shift a mixing energy.", "Without a U, r²SCAN's gap in a compound with moments on an open d shell can be several times too narrow, or missing.", "Spin–orbit coupling is left out, though it is strong on Rh, and can change or remove the moments, and with them the order and any gap.", "The distances are means over each shared site's 6 nearest atoms.", "The formation energy is relative to fcc Rh, fcc Pb and O₂ molecules.", "Our list of phases has no other structure of this formula, so none was compared."], "values": {"mixing_energy_meV_per_atom": 57.2, "interaction_parameter_eV_per_shared_site": 0.916, "formation_energy_eV_per_atom": -0.901, "net_spin_moment_μB_per_atom": 0.24, "mean_sizes_of_spin_moments_in_atomic_spheres_μB": {"Rh": 0.44, "O": 0.14}, "density_g_per_cm3": 7.9, "volume_Å3_per_atom": 11.27, "volume_above_vegards_law_percent": 0.2, "mean_nearest_neighbour_distances_Å": {"Pb–O": 2.14, "Rh–O": 1.98}}, "structure": {"cell": {"a": 4.612, "c": 3.181}, "sites": [[{"Pb": 0.25, "Rh": 0.75}, "2a", 0, 0, 0], ["O", "4f", 0.3069, 0.3069, 0]], "relaxed_in": "r²SCAN", "starting_structure": "one between the relaxed PbO2 and RhO2, both begun in the structure of PbO2, which is a measured one from the Crystallography Open Database"}, "ground_state": {"method": "r²SCAN", "program": "dft", "energy_above_hull_meV_per_atom": 87}, "notes_on_the_results": {"notes": ["Among measured and predicted phases the hull is of RhO2 (P4_2/mnm), Pb2Rh2O7 (Fd-3m) and solid O2 (C2/m), and lies 30 meV per atom below the end members in this structure, from which the mixing energy is taken.", "The mixing energy takes the end members on the cell's own k-points, and would be 57.4 meV per atom with them on their usual meshes. In our tests on small cells of metals, the k-points left errors of up to 4 meV per atom in the mixing energy.", "The cell's spins were started in the ferromagnetic order that was found for RhO2. No other start was tried, so a lower state may exist, and a real alloy's spins may be disordered. The mixing energy is taken from each end member's own lowest state, which for PbO2 has no moments.", "The structure is the supercell's average, in PbO2's symmetry, and the atoms lie up to 0.30 Å from its sites. A learned potential took the relaxation's first steps, and DFT finished it."]}, "run_times": {"this_property": ["r²SCAN single point, 23 runs: from 4 s (6 atoms, 432 k-points) to 17 s (12 atoms, 192 k-points, spin-polarised, light settings) on 4 vCPUs, summing to 2.9 min.", "r²SCAN single point, 4 runs: from 14 s (12 atoms, 704 k-points, spin-polarised) to 9.7 min (60 atoms, 168 k-points, spin-polarised) on 16 vCPUs (AMD EPYC), summing to 11 min.", "r²SCAN relaxation, 6 runs (6 atoms): from 7 s (216 k-points, spin-polarised, 3 steps) to 11 s (588 k-points, spin-polarised, 5 steps) on 4 vCPUs, summing to 53 s.", "r²SCAN relaxation, 2 runs (spin-polarised, 4 steps): 18 s (12 atoms, 704 k-points) and 3.6 min (60 atoms, 60 k-points) on 16 vCPUs (AMD EPYC).", "r²SCAN single point with band energies, 4 runs (6 atoms, 504 k-points): from 4 s (bands at 29 k-points) to 11 s (bands at 776 k-points) on 4 vCPUs (AMD EPYC 9R45), summing to 25 s.", "r²SCAN single point with band energies (6 atoms, 1,408 k-points, bands at 328 k-points, spin-polarised): 11 s on 16 vCPUs (AMD EPYC).", "r²SCAN single point with density of states (6 atoms, 250 k-points, 2,000-point k-mesh for the density of states): 20 s on 4 vCPUs (AMD EPYC 7R43).", "r²SCAN+SOC single point with density of states (6 atoms, 250 k-points, 2,000-point k-mesh for the density of states): 44 s on 4 vCPUs (AMD EPYC 9R45).", "r²SCAN+SOC single point with band energies (6 atoms, 250 k-points, bands at 12 k-points): 3 s on one H100 GPU.", "The learned potential PET-MAD, first guess at the structure, which DFT may not use (6 atoms): 9 s on 4 vCPUs (Intel Xeon).", "r²SCAN single point, 2 runs (spin-polarised, light settings): 22 s (6 atoms, 300 k-points) and 37 s (12 atoms, 160 k-points) on 4 vCPUs (AMD EPYC).", "The learned potential PET-OMat, relaxations of the shaken end members, with the choice of their supercell (60 atoms): 25 s on 4 vCPUs (Intel Xeon).", "icet and the learned potential PET-OMat, search for a special quasirandom structure, and its relaxation to start DFT from (60 atoms): 26 s on 4 vCPUs (Intel Xeon).", "r²SCAN relaxation, unconverged (60 atoms, 60 k-points, spin-polarised, 6 steps): 8.2 min on 16 vCPUs (AMD EPYC).", "Together these used 6.6 vCPU-hours and 3 s of an H100.", "Of these, the runs added for a random alloy's supercell (methods run: r²SCAN, a learned potential) used 6.6 vCPU-hours.", "A calculation may also rest on runs that weren't added for it.", "Its runs, timed or not, include those on its pure end members."]}}